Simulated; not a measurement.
{"formula": "K2IBr", "space_group": "R-3m", "property": "refractive index and optical absorption", "method": {"name": "r²SCAN+rVV10 by independent particles, moved to HSE06's gap, without excitons, local fields, phonons or spin–orbit coupling", "program": "dft", "known_error": "In our tests on 54 crystals with direct gaps over 1.2 eV, it missed the refractive index measured below the gap by 3% on average, while Abbe numbers were about a quarter too high, and absorption near the edge was often only half the measured."}, "notes": ["If p, d or f levels of I form a band edge, spin–orbit coupling mixes them, which can shrink the spread between polarisations.", "The onsets rest on HSE06's gap, which is too narrow in such halides, and leave out excitons, which lower a real edge and so take back part of that error. In our tests on five, that gap lay from 1.5 eV under the measured edge of absorption to 0.3 above it.", "The remaining notes are on the crystal's structure and ground state.", "The gap of a halide in r²SCAN+rVV10 is typically 25 to 35% too narrow, by our tests.", "With spin–orbit coupling a gap in r²SCAN+rVV10 is usually too narrow, so it needn't be nearer the real one than the gap without."], "caution": "Some of these results are doubtful; see the notes after them.", "values": {"refractive_index_at_long_wavelengths": 1.68, "electronic_permittivity": 2.81, "refractive_index_at_589_nm": 1.71, "birefringence_at_long_wavelengths": 0.003, "birefringence_at_589_nm": 0.003, "abbe_number": 31, "onset_of_direct_absorption_at_1_per_μm_eV": 4.98, "onset_above_band_gap_eV": 0.06, "onset_of_direct_absorption_at_10_per_μm_eV": 6.18, "direct_absorption_at_589_nm_per_μm": 0, "efficiency_of_an_ideal_solar_cell_0.5_μm_thick_by_direct_absorption_percent": 0.0}, "structure": {"cell": {"a": 4.785, "c": 23.492}, "sites": [["K", "6c", 0, 0, 0.2439], ["I", "3a", 0, 0, 0], ["Br", "3b", 0, 0, 0.5]], "relaxed_in": "r²SCAN+rVV10", "starting_structure": "a calculated one from the Alexandria database"}, "ground_state": {"method": "r²SCAN+rVV10", "program": "dft", "energy_above_hull_meV_per_atom": 6, "magnetic_order": "none"}, "notes_on_the_results": {"notes": ["Every transition is moved up by 0.51 eV, which makes the least direct gap 4.92 eV, as in HSE06. That is also its band gap.", "The transition across r²SCAN+rVV10's least direct gap, at Γ, is allowed: its Kane energy 2|p|²/m is 2.92 eV, as a mean over polarisations (4.4 across c and 0.00 along c). That is summed over the 2 transitions within about 0.03 eV of the lowest.", "Some polarisation reaches 1 per μm at 4.95 eV, and at 5.25 eV all of them do, a spread of 0.30 eV. By axis, it is first reached at 4.95 eV across c and 5.25 eV along c.", "Up to 12 eV, the mean ε₂, smoothed by 0.1 eV, has peaks of 4.6 at 7.1 eV and 5.2 at 9.4 eV.", "Spin–orbit coupling, which is left out, narrows the least direct gap by 0.33 eV, and may move the onsets by as much."]}, "run_times": {"this_property": ["HSE06 single point (4 atoms, 32 k-points): 8 s on 16 vCPUs (Intel Xeon).", "r²SCAN+rVV10 single point with independent-particle optics (4 atoms, 108 k-points, 48 bands, k·p interpolation between the k-points): 18 s on 4 vCPUs (Intel Xeon).", "r²SCAN+rVV10 single point with independent-particle optics (4 atoms, 108 k-points, 1 k-point for the optics, 13 empty bands): 10 s on 4 vCPUs (Intel Xeon).", "Together these used 4.0 vCPU-minutes."]}}